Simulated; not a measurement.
{"property": "binding of a point defect to a dislocation", "host": "CdTe", "host_structure": "zinc-blende", "dislocation": "30° Shockley partial", "burgers_vector": "1/6⟨112⟩, 2.68 Å long", "line": "⟨110⟩", "glide_plane": "{111}", "core": "Cd core", "form": "glide set, unreconstructed", "defect": "Ag in place of Cd", "series": ["Substitutes for Cd, and its vacancy, at the 30° Shockley partial (Cd core) in CdTe, by defect", "Ag in place of Cd at the dislocations of CdTe, by dislocation"], "definition": "The defect's energy in the perfect crystal less that at its best place found at the core, each over the same cell without it, so that a positive value means attraction. The defect is defined by the atoms added and removed, and may take any shape. The main value has the Fermi level at the middle of each method's own gap, and on each side the charge that HSE06 makes stable there, among those found. The cores' own bands keep their filling.", "cell": "A periodic cell of 576 atoms, 18.5 Å long along the line, has two straight dislocations of opposite sign, joined by a ribbon of intrinsic stacking fault. Each lies 22 Å from the nearest other, and the cell was strained to cancel its mean stress, except along the line. The two cores are chemically unlike, and can carry opposite charges, which shifts each one's electrostatic potential. One dislocation takes the defect.", "method": "Plane-wave PAW DFT in our DFT code, at 0 K, with no vibrations or spin–orbit coupling. Every run has a cutoff of 330 eV (the middle of its fade, and below the program's default for many elements), with our DFT code's larger frozen core for Cd and Te, and Gaussian smearing of 0.01 eV. r²SCAN relaxed the structures, at its own lattice. The values in HSE06 and a dielectric-dependent r²SCAN hybrid (13.3% exact exchange, which is 1/ε∞ in r²SCAN) are single points on those. Each supercell's energy follows our DFT code's search for lower electronic states, magnetic ones included. The reference is a perfect supercell of 576 atoms with the same length along the line. Forces are under 0.02 eV/Å, at the k-point (¼, ¼, ¼). Charged cells have Kumagai and Oba's correction, with r²SCAN's static permittivity (a mean of 10.7), and the two cells are aligned by the potential at the atoms farthest from the cores. A charge counts only where our own test finds its carriers bound to the defect, and not spread through the cell or along a core. A carrier that only a hybrid's own relaxation would trap is missed.", "search": "At the core the learned potential PET-MAD made 56 relaxations, from unlike sites and from random leaps. At each charge of the main search another learned potential relaxed 36 starts. DFT relaxed 8 structures: the lowest of those and some sites picked for their strain or bonding, and at other charges its own lowest. The perfect crystal was searched likewise, with 5 in DFT.", "known_errors": "This kind of calculation missed its small check against measurements. In Si, r²SCAN binds neutral O 44% and neutral B 90% more strongly than measured, and neutral Au 53% more weakly, though measurements average over sites. A weaker check of sites, mostly against images of nitride alloys, passed with 9 of 10: in eight cases in GaN, AlN and diamond (four from one experiment) r²SCAN puts the solute on the observed side of the core, as its size alone would, and in GaN it picks the dislocation that gathers more Al, but not the one that gathers more Mg. Binding energies in other hosts, and the charge levels, are unchecked. In 15 repeats, a cell with 1.8 times the atoms changed r²SCAN's binding by 0.025 eV (3%) on average, and by up to 0.08 eV (20%) for a charged dopant in GaAs. In 5, a longer line changed it by 0.016 eV (1%) on average. In 29 random cases, two searches from different seeds, one twice as wide and neither with exchanges of atoms, gave main values within 0.05 eV in 25. For a vacancy and an interstitial in SiC they differed by 0.6 and 0.7 eV (19 and 66%). In 6 cases the energy at some charge differed by over 0.1 eV, so the other charges and the levels are less sure. On 67 bindings in 14 semiconductors, r²SCAN in VASP differed by 0.024 eV (2%) on average, and at most by 0.18 eV (43%), for Cu in InP. That leaves out five in which VASP ended in another spin state, and those in which it gave no value. In 58 tests of r²SCAN, PBEsol and RPBE on small cells, these settings gave forces within 0.5% of those at 600 eV with the default cores.", "doubts": ["A charged defect's binding here includes the electrostatic potential of a charged line, which depends on the distance to the other core, and in a real crystal on its screening."], "charge": {"at_the_core": -1, "in_the_perfect_crystal": -1}, "binding_energy_eV": {"r²SCAN": 0.65, "HSE06": 0.68, "dielectric-dependent r²SCAN hybrid": 0.69}, "agreement": "All find attraction. They span 0.04 eV, or 6% of their mean size.", "by_charge": {"+1": {"r²SCAN at the core": "leaves holes in a band", "r²SCAN in the perfect crystal": "leaves holes in a band"}, "0": {"r²SCAN at the core": "leaves holes in a band", "r²SCAN in the perfect crystal": "4 Te at 2.78–2.79 Å, 1.0 μB"}, "−1": {"r²SCAN at the core": "3 Te at 2.70–2.71 Å, 0.0 μB", "r²SCAN in the perfect crystal": "4 Te at 2.79 Å, 0.0 μB", "binding_eV": {"r²SCAN": 0.65, "HSE06": 0.68}}}, "charge_levels": {"about": "Transitions between the charges that count, in eV above the perfect crystal's valence edge, so with no shallow, hydrogen-like ones. HSE06 has only the charges that r²SCAN makes stable, or nearly so, in or near its gap, at the core or in the crystal. The core's are given only within the window in which the clean core stays neutral, as judged by the clean array's bands and by opening or forming a bond to trap two carriers, with like trials of one.", "r²SCAN": {"crystal's_gap": 1.17, "in_the_perfect_crystal": {"0/−1": 0.12}, "window": [0.36, 1.12], "at_the_core": "none found", "binding_eV_with_the_Fermi_level_at_the_window's_ends": [0.65, 0.65]}, "HSE06": {"crystal's_gap": 1.52, "in_the_perfect_crystal": {"0/−1": 0.14}, "window": [0.38, 1.46], "at_the_core": "none found", "binding_eV_with_the_Fermi_level_at_the_window's_ends": [0.68, 0.68]}}, "by_place": {"about": "r²SCAN's binding at each unlike place that it relaxed, with the charge −1 there and in the perfect crystal.", "columns": ["x from the core's middle (Å)", "y", "the clean site's volume (% over the crystal's)", "nearest atoms", "binding (eV)"], "rows": [[0.0, 0.1, 15.4, "3 Te at 2.70–2.71 Å", 0.65], [3.6, -0.1, -1.5, "4 Te at 2.80–2.85 Å", 0.39], [-1.3, 3.8, -2.0, "4 Te at 2.75–2.80 Å", 0.29], [-11.4, -11.5, 0.0, "4 Te at 2.79 Å", 0.01, "between the dislocations"]]}, "structures_in_r²SCAN": {"about": "Of the main states. Atoms are given in Å from the guest, with z along the line, and at the core y normal to {111}. The crystal's nearest neighbours are 2.84 Å apart. A Löwdin charge depends on its basis, and suits only a comparison of the two places.", "clean_core": {"period_ang": 4.64, "in_9.27_ang_of_line": {"rings_of_3_4_5_or_7_atoms": {}, "atoms_without_their_four_usual_neighbours": {"Cd bonded to 3 Te": 2}}, "shortest_and_longest_bonds_ang": {"Cd–Te": [2.75, 2.91]}, "least_and_greatest_bond_angle_deg": [93, 125]}, "at_the_core": {"ang_from_the_core's_middle": 0.1, "side": "level with its middle", "clean_site's_Voronoi_volume_percent_over_the_crystal's": 15.4, "clean_site's_neighbours": {"Te": 3}, "electron's_potential_energy_at_the_clean_site_over_the_far_atoms'_eV": -0.72, "nearest_atoms": "3 Te at 2.70–2.71 Å", "ang_off_its_site": 0.02, "host_atoms_that_moved_over_0.3_bonds": 0, "Lowdin_charge_e": 0.47, "moment_added_to_the_cell_muB": 0.0, "charge_correction_eV": 0.06, "atoms": ["Ag 0.00 0.00 0.00", "Te -2.30 -1.24 0.70", "Te 0.02 2.71 0.09", "Te 2.30 -1.25 -0.69", "Cd 3.67 -0.27 1.59", "Cd -3.68 -0.27 -1.58", "Cd -1.35 3.66 -2.15", "Cd 2.66 3.62 -0.22", "Cd 0.02 -0.01 -4.53", "Cd -1.35 3.65 2.34", "Cd -0.02 -0.01 4.58", "Cd -2.07 -4.06 0.92", "Cd 2.12 -4.08 -0.95", "Cd 3.76 -0.28 -2.90", "Cd -3.75 -0.27 2.90", "Te -2.36 -1.26 -3.96", "Te 2.36 -1.26 3.98", "Te -3.93 2.54 -1.98"]}, "in_the_perfect_crystal": {"nearest_atoms": "4 Te at 2.79 Å", "ang_off_its_site": 0.0, "host_atoms_that_moved_over_0.3_bonds": 0, "Lowdin_charge_e": 0.54, "moment_added_to_the_cell_muB": 0.0, "charge_correction_eV": 0.06, "atoms": ["Ag 0.00 0.00 0.00", "Te 0.00 2.79 0.00", "Te -2.63 -0.93 0.00", "Te 1.32 -0.93 -2.28", "Te 1.32 -0.93 2.28", "Cd -3.99 -0.03 2.27", "Cd -1.31 3.77 2.27", "Cd -3.99 -0.03 -2.27", "Cd 2.62 3.77 0.00", "Cd -1.31 3.77 -2.27", "Cd -2.68 -3.73 0.00", "Cd 0.04 -0.03 -4.59", "Cd 0.04 -0.03 4.60", "Cd 3.96 -0.03 -2.33", "Cd 3.96 -0.03 2.33", "Cd 1.35 -3.73 -2.33", "Cd 1.35 -3.73 2.33"]}}, "run_times": ["r²SCAN relaxation of the host alone in the dipole's cell, with a search for lower electronic states, in our DFT code (576 atoms): 81 s on one H200.", "a search of a defect's sites and shapes, with the learned potential PET-MAD, 2 runs (576 atoms): 187 to 198 s each on 16 vCPUs (AMD EPYC).", "r²SCAN relaxation of the defect in the dipole's cell, with a search for lower electronic states, in our DFT code, 8 runs (576 atoms): 90 to 443 s each on one H100.", "relaxations with a learned potential, and not DFT, 6 runs (576 atoms): 5 to 8 s each on one shared H100.", "HSE06 single point of the defect in the dipole's cell, with a search for lower electronic states, in our DFT code (576 atoms): 200 s on one H100.", "HSE06 single point of the host alone in the dipole's cell, with a search for lower electronic states, in our DFT code (576 atoms): 143 s on one H200.", "r²SCAN relaxation of carriers that the clean core traps, in the dipole's cell, with a search for lower electronic states, in our DFT code, 2 runs (576 atoms): 77 to 381 s each on one H200.", "r²SCAN relaxation of carriers that the clean core traps, in the dipole's cell, with a search for lower electronic states, in our DFT code, 4 runs (576 atoms): 81 to 231 s each on one H100.", "dielectric-dependent r²SCAN hybrid single point of the defect in the dipole's cell, with a search for lower electronic states, in our DFT code (576 atoms): 270 s on one H100.", "dielectric-dependent r²SCAN hybrid single point of the host alone in the dipole's cell, with a search for lower electronic states, in our DFT code (576 atoms): 204 s on one H200.", "r²SCAN relaxation of the host alone in the perfect supercell, with a search for lower electronic states, in our DFT code (576 atoms): 61 s on one H100.", "r²SCAN relaxation of the defect in the perfect supercell, with a search for lower electronic states, in our DFT code, 5 runs (576 atoms): 89 to 184 s each on one H100.", "HSE06 single point of the defect in the perfect supercell, with a search for lower electronic states, in our DFT code, 2 runs (576 atoms): 199 to 267 s each on one H100.", "HSE06 single point of the host alone in the perfect supercell, with a search for lower electronic states, in our DFT code (576 atoms): 135 s on one H200.", "dielectric-dependent r²SCAN hybrid single point of the defect in the perfect supercell, with a search for lower electronic states, in our DFT code (576 atoms): 266 s on one H100.", "dielectric-dependent r²SCAN hybrid single point of the host alone in the perfect supercell, with a search for lower electronic states, in our DFT code (576 atoms): 201 s on one H200."]}